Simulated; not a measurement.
{"formula": "PbNb(PO4)2", "space_group": "C2/m", "property": "refractive index and optical absorption", "method": {"name": "r²SCAN by independent particles, moved to HSE06's gap, without excitons, local fields, phonons or spin–orbit coupling", "program": "dft", "known_error": "We have no test on magnets, and in our tests on 54 other crystals with direct gaps over 1.2 eV, it missed the refractive index measured below the gap by 3% on average."}, "notes": ["Spin–orbit coupling, which is left out, may change the gap and this spectrum.", "The onsets share the error of HSE06's gap. In our one test on a magnet of a 4d or 5d metal HSE06's gap was about 2 eV wider than the measured one, and in 44 magnetic insulators of 3d metals it missed by 0.7 eV on average.", "The remaining notes are on the crystal's structure and ground state.", "r²SCAN can choose the wrong magnetic order, or give one to a crystal that really has none."], "caution": "Some of these results are doubtful; see the notes after them.", "structure": {"cell": {"a": 8.277, "b": 5.295, "c": 7.622, "beta": 93.65}, "sites": [["Pb", "2a", 0, 0, 0], ["Nb", "2c", 0, 0, 0.5], ["P", "4i", 0.3634, 0, 0.7265], ["O", "4i", 0.2301, 0, 0.5735], ["O", "4i", 0.299, 0, 0.9067], ["O", "8j", 0.034, 0.2594, 0.2983]], "relaxed_in": "r²SCAN", "starting_structure": "a calculated one from the Alexandria database"}, "values": {"refractive_index_at_long_wavelengths": 1.85, "electronic_permittivity": 3.42, "refractive_index_at_589_nm": 1.9, "refractive_index_at_589_nm_by_polarisation": {"at 8° from b": 1.87, "at 32° from a": 1.88, "at 35° from c": 1.94}, "birefringence_at_long_wavelengths": 0.078, "birefringence_at_589_nm": 0.077, "abbe_number": null, "onset_of_direct_absorption_at_1_per_μm_eV": 2.9, "onset_above_band_gap_eV": 0.63, "onset_of_direct_absorption_at_10_per_μm_eV": 3.4, "direct_absorption_at_589_nm_per_μm": 0, "efficiency_of_an_ideal_solar_cell_0.5_μm_thick_by_direct_absorption_percent": 5.1}, "ground_state": {"method": "r²SCAN", "program": "dft", "energy_above_hull_meV_per_atom": 36, "magnetic_order": "antiferromagnetic"}, "notes_on_the_results": {"notes": ["Every transition is moved up by 1.33 eV, which makes the least direct gap 2.32 eV, as in HSE06. The band gap in HSE06 is 2.27 eV, and without phonons nothing is absorbed between the two.", "The transition across r²SCAN's least direct gap is forbidden or nearly so: its Kane energy 2|p|²/m is under 0.01 eV. No transition at that point up to 3.0 eV higher has a mean Kane energy of 1 eV.", "Direct absorption that is under 1 per μm, but can still matter in a thick piece, begins at the least direct gap of 2.32 eV.", "Some polarisation reaches 1 per μm at 2.36 eV, but from 3.55 to 4.12 eV none does, and only at 5.38 eV do they all. The first polarisation lies at 44° from b and the last at 4° from a, 47° apart. In between, the strongest absorption falls back to 0.00 per μm, at 3.65 eV.", "Up to 9 eV, the mean ε₂, smoothed by 0.1 eV, has peaks of 1.1 at 3.4 eV, 0.24 at 4.6 eV and 2.7 at 6.7 eV.", "The mean index rises by 0.0135 from 656 to 486 nm, for an Abbe number of 66.7, which doesn't count, since the crystal absorbs at or near those wavelengths.", "Sunlight (AM1.5G) offers 9.5 mA/cm² above the band gap of 2.27 eV, of which a film 500 nm thick on a mirror, with no reflection at its front, absorbs 2.9 by direct transitions. With only the radiative loss of a perfect absorber with that gap, a film's efficiency would be 5.1%. That is as uncertain as the absorption near the edge.", "The shift exceeds the gap that it corrects, so the strength of the absorption near the edge is uncertain. Where that absorption is strong, the index is uncertain too, even at long wavelengths. In a magnet one shift for all transitions is crude, and those within an ion's own shell, which colour many such crystals, are missing. With Pb, spin–orbit coupling could lower the edge by anything from almost nothing to about 1.2 eV, and no value from this spectrum is corrected for that. If p, d or f levels of Pb form a band edge, spin–orbit coupling mixes them, which can brighten a weak or forbidden transition, though not one that parity forbids, and can shrink the spread between polarisations.", "A weaker band lies below the main absorption, and the onset at 1 per μm may be either's.", "The remaining notes are on the crystal's structure and ground state.", "Without a U, the gap in r²SCAN of a compound with moments on an open d shell can be several times too narrow."]}, "run_times": {"this_property": ["HSE06 single point with band energies (24 atoms, 32 k-points, bands at 1 k-point, spin-polarised): 86 s on 16 vCPUs (Intel Xeon).", "r²SCAN single point with independent-particle optics (24 atoms, 128 k-points, 167 bands, k·p interpolation between the k-points, spin-polarised): 98 s on 16 vCPUs (Intel Xeon).", "r²SCAN single point with independent-particle optics (24 atoms, 128 k-points, 1 k-point for the optics, 41 empty bands, spin-polarised): 91 s on 16 vCPUs (Intel Xeon).", "Together these used 73 vCPU-minutes."]}}